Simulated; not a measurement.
{"formula": "Mg4VN4", "space_group": "P-1", "property": "surface energy and band edges", "of": {"face": "(2 2 1)", "termination": "N, with MgVN at 0.53 Å beneath it as cut"}, "method": {"name": "r²SCAN on a slab", "program": "dft", "known_error": "Magnets with a gap are untested, and on ten faces of other crystals ionisation energies were on average 0.8 eV too low in r²SCAN and 0.4 eV off in HSE06, and up to 1.7 and 1.1 too low."}, "notes": ["The slab was started in the crystal's magnetic order, and no other was tried at the face.", "The band edges given are the crystal's own.", "The surface stress is rough: in our test on one face of a metal, it went from 0.8 to 1.9 N/m with the mesh and the thickness.", "The cut breaks 14.8 Mg–N (2.12 to 2.25 Å) and 2.1 V–N (1.88 Å) bonds per nm², for the two new faces together.", "The slab's atoms weren't shaken in DFT, so any distortion that orders the orbitals at the face may have been missed. In our tests with a U on six faces whose ions have a choice of orbitals, shaking lowered two surface energies, by 12 and 23%.", "The slab is bare and stoichiometric. A learned potential (PET-OMat) chose its cut and starting positions, from which r²SCAN relaxed it, with its middle held. A reconstruction may have been missed.", "The remaining notes are on the crystal's structure and ground state.", "r²SCAN can choose the wrong magnetic order, or give one to a crystal that really has none."], "caution": "Some of these results are doubtful; see the notes after them.", "values": {"surface_energy_J_per_m2": 0.87, "ionisation_energy_eV": 3.32, "electron_affinity_eV": 3.07, "work_function_eV": 3.2, "gap_at_face_eV": 0.0, "tensile_surface_stress_averaged_over_directions_N_per_m": 2.1, "outer_atoms_move_out_from_slab_middle_A": {"N": -0.35}}, "structure": {"cell": {"a": 5.351, "b": 5.346, "c": 8.178, "alpha": 71.42, "beta": 84.12, "gamma": 69.5}, "sites": [["Mg", "2i", 0.2276, 0.3312, 0.2952], ["Mg", "2i", 0.245, 0.5494, 0.9189], ["Mg", "2i", 0.2473, 0.9603, 0.0938], ["Mg", "2i", 0.2564, 0.7426, 0.5023], ["V", "2i", 0.2284, 0.1108, 0.7343], ["N", "2i", 0.0119, 0.3031, 0.88], ["N", "2i", 0.0143, 0.92, 0.6959], ["N", "2i", 0.3314, 0.3123, 0.5361], ["N", "2i", 0.4907, 0.819, 0.8794]], "relaxed_in": "r²SCAN", "starting_structure": "a calculated one from the Materials Project", "slab": {"atoms": 288, "thickness_A": 17.6, "surface_cell": {"a": 6.1, "b": 31.01, "gamma": 89.8}}}, "ground_state": {"method": "r²SCAN", "program": "dft", "energy_above_hull_meV_per_atom": 53, "magnetic_order": "antiferromagnetic"}, "notes_on_the_results": {"notes": ["The slab has no gap. That may be because its faces have states of their own, but also because its d or f electrons have filled other orbitals than in the crystal, so all its values are doubtful.", "HSE06 wasn't run on this slab, and so gives no band edges, but it gives the crystal a gap of 0.43 eV.", "The remaining notes are on the crystal's structure and ground state.", "In r²SCAN, a gap as narrow as this crystal's is often half the real one, or less."]}, "run_times": {"this_property": ["The learned potential PET-OMat, first guess at the structure, which DFT may not use (36 atoms): 17 s on 4 vCPUs (AMD EPYC).", "The learned potential PET-OMat, screening and relaxations of candidate slabs, 5 runs: from 7 s (at most 96 atoms) to 11 min (at most 200 atoms, 14 faces) on 16 vCPUs, summing to 18 min.", "r²SCAN relaxation in a fixed cell, 8 runs (spin-polarised, cell with vacuum): from 3.0 min (108 atoms, 9 k-points, 8 steps) to 14 min (180 atoms, 9 k-points, 6 steps) on 16 vCPUs (Intel Xeon), summing to 49 min.", "r²SCAN relaxation in a fixed cell, 2 runs (12 k-points, spin-polarised, cell with vacuum): 13 min (180 atoms, 5 steps) and 31 min (288 atoms, 7 steps) on 32 vCPUs (Intel Xeon).", "r²SCAN single point, 10 runs (spin-polarised): from 71 s (108 atoms, 4 k-points, cell with vacuum) to 28 min (180 atoms, 18 k-points, cell with vacuum) on 16 vCPUs (Intel Xeon), summing to 67 min.", "r²SCAN single point (288 atoms, 18 k-points, spin-polarised, cell with vacuum): 23 min on 32 vCPUs (Intel Xeon).", "r²SCAN single point with band energies, 4 runs (spin-polarised): from 25 s (36 atoms, 24 k-points, bands at 1 k-point) to 16 min (180 atoms, 12 k-points, bands at 17 k-points, cell with vacuum) on 16 vCPUs (Intel Xeon), summing to 32 min.", "HSE06 single point with band energies, 2 runs (36 atoms, 24 k-points, bands at 8 k-points, spin-polarised): 4.2 to 12 min each on 16 vCPUs (Intel Xeon).", "PBEsol+U single point, 2 runs (36 atoms, 8 k-points, spin-polarised): 15 to 83 s each on 4 vCPUs (AMD EPYC).", "PBEsol+U search for the lowest filling of the orbitals (36 atoms, 8 k-points, spin-polarised, light settings): 11 min on 4 vCPUs (AMD EPYC).", "HSE06 single point with band energies (36 atoms, 24 k-points, bands at 7 k-points, spin-polarised): 4.5 min on 16 vCPUs (AMD EPYC).", "HSE06 single point, 2 runs (spin-polarised, cell with vacuum): 9.2 min (72 atoms, 6 k-points) and 10 min (108 atoms, 4 k-points) on 16 vCPUs (Intel Xeon).", "Together these used 92 vCPU-hours.", "These runs were for 3 cuts of its faces together."]}}